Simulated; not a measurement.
{"property": "core-level binding energies and their shifts (XPS)", "surface": "Ge(100)-(2×1), with one H on each dimer atom", "species": "O3 (ozone), after a reaction on the surface. It has become HO3 (with H from the slab, bonded to the surface's Ge). Within the slab 1 Ge–H bond opened.", "structure_from": "r²SCAN+rVV10 in our DFT code relaxed it, after a search with a learned potential. That search was for the whole adsorbate and met this product on the way, so other products may lie lower, and the barrier to it wasn't calculated. In that functional it lies at -2.84 eV from the clean slab and the free adsorbate.", "series": ["Core levels of the products of the adsorption of oxidants on Ge(100)-(2×1), with one H on each dimer atom, changing the oxidant", "Core levels of the products of the adsorption of O3 on H-ended (100) faces, changing the semiconductor", "Core levels of the products of the adsorption of O3 on H-ended Ge, changing the face", "Core levels of the products of the adsorption of O3 on Ge(100), changing how the surface is ended"], "slab": "The slab was cut from the bulk crystal, with 7 atomic layers and an H-capped back. The lowest 2 layers and their H are held. Here its cell has 56 Ge, 24 H and 3 O in all, on 1.28 nm², which makes 0.78 of the added species per nm².", "definition": "A binding energy is the energy that takes one electron out of that atom's core shell, with the other electrons relaxed and the nuclei held, as in the main line of an X-ray photoelectron spectrum (XPS). It counts from the clean face's vacuum level, with the substrate's own lines held where they are on the clean face, as spectra are aligned in practice. A measured spectrum counts from the sample's Fermi level, and so lies several eV lower, so it's the distances between the lines here, the substrate's included, that compare with one. A shift is this line less the other, so that a positive one is a higher binding energy. Its initial-state part is the change in the depth of the shell's Kohn–Sham level without a hole, and its final-state part is the rest, which is negative where the hole is better screened. Satellites, multiplets and vibrations are left out.", "method": "Plane-wave PAW DFT in VASP 6.6.1, in r²SCAN, HSE06 and PBEsol, all on that one structure, with a cutoff of 450 eV, real-space projectors, Gaussian smearing of 0.05 eV, a shifted 2×2 mesh, and the Coulomb kernel cut off across the vacuum. The PAW files are Ge_d, H and O. Each energy is the difference of two self-consistent total energies, with and without the hole (ΔSCF). The hole is spherical and has no spin, and the rest of the core is frozen. The runs have no spin. The electron leaves the slab. Our own classical correction turns the thin slab, with a hole in every cell, into a thick solid with one hole. It treats the hole as a charge in a layered dielectric (after Komsa and Pasquarello, Phys. Rev. Lett. 110, 095505, 2013), whose permittivity is the slab's own answer to a field in r²SCAN. With a hole the bands' fillings are held, with few or no empty bands, so VASP's warnings of too few bands and of their order are expected. The energy is minimised until a step gains under 3 meV, or for at most 16 steps (twice, if those still gain over 30), in PBEsol from the ground state's orbitals, and then in each other functional from the last one's. That aims at the state which grows out of the ground state, though where the hole pulls an empty level down, electrons can drift into it. Ge's 3d shell is in the valence, so a hole in its 3p shell stands in for one in 3d. HSE06 took one point of that mesh, plus r²SCAN's change from there to the whole mesh. Charges are Bader's, from critic2, and count the hole's own. They're only a rough guide to a shift, since a hole makes its atom's basin swell, and the border between two atoms of one element moves easily. So a species' gain of Bader electrons overstates what the hole draws from the slab, most of all where its atom is bonded to the surface. A bond here is a distance within about 0.4 Å of the sum of two covalent radii.", "scale": "The calculation gives only differences, so each functional is made to match one measured line of each element, which no shift depends on: O 1s at 539.9 eV in H2O gas (as given by Ozaki et al., 2016); Ge 3d5/2 at 36.85 eV in GeH4 gas (our estimate from the unresolved doublet's 36.9 eV in Perry and Jolly, 1973, on a later calibration).", "known_errors": "Our lab check was on bare and ended faces of Si, Ge, diamond and SiC, small organic molecules on Si and Ge, and bare III–V faces. r²SCAN missed 31 measured shifts between two lines of one element in one sample by 0.12 eV on average, or 25% of their mean size (HSE06 by 0.12 eV and PBEsol by 0.14 eV), and by 0.6 at most, and had the right sign in 24 of the 25 of 0.2 eV or more. It missed 6 distances between lines of unlike elements by 0.17 eV on average, or 0.06% (HSE06 by 0.16 eV and PBEsol by 0.24 eV), and by 0.3 at most. In a change of those from one species or surface to another it missed by 0.23 eV, or 25% of the changes' mean size. That met our own marks. On the molecules by which we chose the PAW files, r²SCAN's shifts differed on average from those of all-electron PySCF, whose whole core relaxes, by 0.03 eV for O (2%; 8 molecules; 0.05 eV in the final-state part alone) and 0.04 eV for Ge (1%; 5 molecules; 0.10 eV in the final-state part alone). In tests on a few insulators and semiconductors, a line moved by 0.03 eV on average and 0.16 at most with the holes twice as far apart, at the same coverage (21 holes, in PBEsol); by 0.03 eV on average and 0.10 at most with a thicker slab (9 holes, in PBEsol); by 0.01 eV on average and 0.08 at most with a finer k-mesh (15 holes, in PBEsol); by 0.03 eV on average and 0.13 at most with a cutoff of 600 eV and exact projectors (9 holes, in r²SCAN). No shift of a surface species from a free molecule was checked against measurements, and such a one also has the error of the face's vacuum level. The lines are for this coverage, and include the field of the species in the other cells. In three PBEsol tests outside metals, a quarter of the coverage moved a line by 0.14 to 0.37 eV, or 14 to 27% of the species' change to the vacuum level. A line also depends on its structure: bonds 0.02 Å shorter moved one molecule's Hf 4f by 0.22 eV.", "substrate": {"about": "Its own lines are of a hole on one atom near the clean slab's middle, which is only 4 Å under its outermost atoms, moved by their initial-state shifts to the mean of that element's atoms there.", "binding_energy_eV": {"Ge 3d5/2": {"r²SCAN": 33.66, "HSE06": 33.71, "PBEsol": 33.7}}, "standard_deviation_of_those_atoms'_levels_in_r²SCAN_eV": {"Ge": 0.12}, "electronic_permittivity_in_the_slab's_middle_in_r²SCAN": 14.4, "change_of_the_vacuum_level_from_the_clean_face's_in_r²SCAN_eV": 0.55}, "lines": [{"line": "O 1s", "atom": "O1", "which_is": "O in HO3, bonded to O, and to Ge of the surface", "atoms_like_it_with_itself": 1, "bond_lengths_ang": {"O": [1.43], "surface Ge": [1.84]}, "height_over_the_clean_face's_outermost_heavy_atom_ang": 1.6, "rerun": "So r²SCAN and HSE06 were run again from r²SCAN's own ground state, which stops sooner, with less of that transfer, and those are the values here. Where a transfer is real, the first value may be the better one. PBEsol's correction for the images takes the new dipole too. At first r²SCAN gave 536.40 eV.", "doubt": "Its energy was slow to settle, probably as electrons drifted into a level that the hole pulls down. So every functional's value may include some or all of that transfer, and a measured line may be split, or lie higher. ", "binding_energy_eV": {"r²SCAN": 536.51, "HSE06": 536.56, "PBEsol": 536.54}, "shifts": [{"from": "free O3's O bonded to O", "eV": {"r²SCAN": -5.24, "HSE06": -5.2, "PBEsol": -5.24}, "initial-state_part_in_r²SCAN_eV": -1.98, "final-state_part_in_r²SCAN_eV": -3.26}], "in_r²SCAN": {"bader_charge_without_and_with_the_hole_e": [-0.58, -0.34], "species'_gain_of_bader_electrons_with_the_hole": 0.38, "correction_for_the_hole's_images_already_included_eV": 2.53}}, {"line": "O 1s", "atom": "O2", "which_is": "O in HO3, bonded to 2 O", "atoms_like_it_with_itself": 1, "bond_lengths_ang": {"O": [1.43, 1.43]}, "height_over_the_clean_face's_outermost_heavy_atom_ang": 2.2, "doubt": "Its energy was slow to settle, probably as electrons drifted into a level that the hole pulls down. So every functional's value may include some or all of that transfer, and a measured line may be split, or lie higher. ", "binding_energy_eV": {"r²SCAN": 538.64, "HSE06": 538.81, "PBEsol": 538.72}, "shifts": [{"from": "free O3's O bonded to 2 O", "eV": {"r²SCAN": -8.66, "HSE06": -8.71, "PBEsol": -8.53}, "initial-state_part_in_r²SCAN_eV": -5.21, "final-state_part_in_r²SCAN_eV": -3.45}], "in_r²SCAN": {"bader_charge_without_and_with_the_hole_e": [-0.06, 0.01], "species'_gain_of_bader_electrons_with_the_hole": 0.46, "correction_for_the_hole's_images_already_included_eV": 2.51}}, {"line": "O 1s", "atom": "O3", "which_is": "O in HO3, bonded to H and O", "atoms_like_it_with_itself": 1, "bond_lengths_ang": {"H": [0.97], "O": [1.43]}, "height_over_the_clean_face's_outermost_heavy_atom_ang": 2.8, "doubt": "Its energy was slow to settle, probably as electrons drifted into a level that the hole pulls down. So every functional's value may include some or all of that transfer, and a measured line may be split, or lie higher. ", "binding_energy_eV": {"r²SCAN": 537.65, "HSE06": 537.76, "PBEsol": 537.62}, "shifts": [{"from": "free O3's O bonded to O", "eV": {"r²SCAN": -4.1, "HSE06": -3.99, "PBEsol": -4.15}, "initial-state_part_in_r²SCAN_eV": -1.58, "final-state_part_in_r²SCAN_eV": -2.52}], "in_r²SCAN": {"bader_charge_without_and_with_the_hole_e": [-0.6, -0.41], "species'_gain_of_bader_electrons_with_the_hole": 0.34, "correction_for_the_hole's_images_already_included_eV": 2.6}}, {"line": "Ge 3d5/2", "atom": "Ge4", "which_is": "surface Ge bonded to 3 Ge, and to O of the species", "atoms_like_it_with_itself": 1, "bond_lengths_ang": {"Ge": [2.44, 2.45, 2.51], "species O": [1.84]}, "height_over_the_clean_face's_outermost_heavy_atom_ang": -0.1, "binding_energy_eV": {"r²SCAN": 34.12, "HSE06": 34.22, "PBEsol": 34.12}, "shifts": [{"from": "the substrate's own line", "eV": {"r²SCAN": 0.47, "HSE06": 0.51, "PBEsol": 0.41}, "initial-state_part_in_r²SCAN_eV": 0.24, "final-state_part_in_r²SCAN_eV": 0.23}], "in_r²SCAN": {"bader_charge_without_and_with_the_hole_e": [0.56, 0.32], "correction_for_the_hole's_images_already_included_eV": 2.2}}], "agreement_of_the_functionals": {"shifts_whose_sign_they_agree_on": 4, "shifts_whose_sign_they_disagree_on": 0, "their_mean_span": "0.12 eV, or 3% of the shifts' mean size"}, "clean_face's_top_atoms'_binding_energies_in_r²SCAN_eV": ["Ge bonded to H and 3 Ge, 0.0 Å deep: 33.81", "Ge bonded to 4 Ge, 1.3 Å deep: 33.65"], "structure": {"about": "In Å, with z along the outward normal. The atoms with lines are numbered, and the rest of the species and the slab's nearest atoms follow.", "cell_ang": [[11.313, 0.0, 0.0], [0.0, 11.313, 0.0], [0.0, 0.0, 23.0]], "atoms": ["O1 0.00 0.00 0.00", "O2 -1.00 -0.81 0.62", "O3 -0.35 -1.93 1.24", "Ge4 0.44 -0.64 -1.67", "H -0.56 -2.65 0.61", "H -2.79 -3.11 -0.16", "Ge 1.42 1.25 -2.87", "Ge -1.46 -1.62 -2.86", "Ge 2.21 -2.42 -1.59", "Ge -2.41 -3.49 -1.60", "H -0.26 -5.60 -0.15", "H 2.56 -2.77 -0.14", "Ge -0.63 -5.24 -1.60"]}, "run_times": ["the ground state of a slab in VASP, in PBEsol and then r²SCAN, with its answer to a field (83 atoms): 1,370 s on 16 vCPUs (AMD EPYC).", "the ground state of a slab in VASP, in PBEsol and then r²SCAN and then HSE06 (83 atoms): 2,158 s on 16 vCPUs (AMD EPYC).", "a core hole of a slab in VASP, in PBEsol and then r²SCAN, 4 runs (83 atoms): 497 to 813 s each on 16 vCPUs (Intel Xeon).", "a core hole of a slab in VASP, in PBEsol and then r²SCAN and then HSE06, 4 runs (83 atoms): 1,220 to 2,142 s each on 16 vCPUs (AMD EPYC, Intel Xeon).", "a core hole of a slab in VASP, in r²SCAN (83 atoms): 685 s on 16 vCPUs (AMD EPYC).", "a core hole of a slab in VASP, in r²SCAN and then HSE06 (83 atoms): 1,763 s on 16 vCPUs (AMD EPYC)."]}